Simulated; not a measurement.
{"property": "binding energies and charge levels of a defect pair", "host": "zinc-blende CdTe", "formula": "CdTe", "space_group": "F-43m", "defect": "As on a site of Te next to a vacancy of Cd", "symbol": "As_Te–v_Cd", "method": "The defects' values and the gaps are calculated by DFT, and not measured. The main ones are the hybrid HSE06's, with r²SCAN's beside them where those were obtained. The program is the DFT code (and for some runs version 0.2.0), a plane-wave PAW code, at 420 eV, with one mean-value k-point in each supercell. In every functional the cell is held at r²SCAN's lattice, and the host's sites and the distances between them are r²SCAN's. At each charge r²SCAN relaxed many starts in the small cell (sites, bonds made or broken, spins and random moves), and the best of those in the main cell. HSE06 then relaxed the best few at the charges that might be stable, with further starts where a carrier might settle on one atom. Charged cells have Kumagai and Oba's correction (Phys. Rev. B 89, 195205), by our own code, with the static permittivity. Band edges are the perfect crystal's in the same functional, a hybrid's from a coarse mesh plus r²SCAN's change to a fine one, and they aren't shifted to the measured gap. As a check of the size, r²SCAN's lowest structures were relaxed again in the large cell. There is no spin–orbit coupling, dispersion term or vibrational energy. Each run's spin is collinear and fixed. Open shells with no net spin were tried only on dangling bonds in a covalent crystal, or where some moments had turned over by themselves. Holes on separate anions were mostly tried only with parallel spins, so their net spin is undecided.", "known_error": "Against 60 measured levels of pairs, most of them in Si and none a deep one in an oxide, this method's HSE06 missed by 0.09 eV on average and by at most 0.42, so close levels or spins may be in the wrong order, and 14 of the 60 came out metastable or at or beyond a band's edge. Against 18 measured binding energies HSE06 missed by 0.21 eV on average and by at most 0.74, nearly always binding too strongly. Other functionals' values weren't checked against measurements. Levels in wide-gap oxides and nitrides are probably less sure, since they move with the share of exact exchange. The large cell moved about 95% of r²SCAN's levels and bindings by 0.09 eV or less, though it tends to move a layered host's further. Searching 61 defects again, with three times the random moves, found a lower state in HSE06 for 5 of them, by 0.2 to 0.5 eV, and at 7 of 183 stable charges.", "definitions": "The two parts are nearest neighbours of their kinds of site, and an interstitial lies beside its partner or on an atom beside it. A binding energy is the separate parts' energy less the pair's, so it's positive where they attract. At a fixed charge the parts share it in the cheapest way that their counted states allow, which may leave a hole (h⁺) or an electron (e⁻) to the crystal. At a given Fermi level each has its own stable charge, and electrons come and go at that level. A neutral defect is the lowest of its neutral state and its charged ones with their carriers given to the crystal, at the band's edge or self-trapped. Each charge has the lowest sites, shape and spin that were found for it, so a level may join states on unlike sites. Levels are thermodynamic. Stable charges, structures and unlabelled values are HSE06's. A level at or just beyond an edge is of a localised state, and may lie inside the real gap, above all where HSE06's is too narrow. Another functional's values are for the same charges, from its own valence band, and may lie outside its own gap. They're left out where no such state was obtained in it, or its lowest isn't counted. A state isn't counted if a carrier has over 30% of its weight spread on the far half of the atoms, so shallow, hydrogen-like levels are missing, and such a donor or acceptor shows as charged across the gap. Nor is one in which the host breaks down at an extreme charge, by joining its anions with more holes than the parts bring or by further atoms leaving their sites, though most that have a milder charge's shape do count, as do most pairs with v_O at +2. Such states weren't searched in full. A state's energy is its cell's less the perfect cell's, with its electrons exchanged at the valence band's top and no reservoir for its atoms. Its nearest atoms are in Å from its middle. An atom's moment is the spin in its share of the cell, which can be a neighbour's dangling bond's. A small v is a vacancy.", "notes_with_values_in_HSE06_unless_they_name_another_method": ["Some of these results are doubtful; see the notes after them."], "band_gap_eV": {"HSE06": 1.51, "r2SCAN": 1.17}, "binding_energies": {"at_fixed_charge": [{"reaction": "As_Te(+1) + v_Cd(0) + 2 h⁺ → As_Te–v_Cd(+3)", "doubt": "Undecided, since in HSE06 it would move by -0.5 eV with the rearranged states that aren't counted.", "binding_eV": {"HSE06": 2.39}}, {"reaction": "As_Te(+1) + v_Cd(0) + h⁺ → As_Te–v_Cd(+2)", "binding_eV": {"HSE06": 1.92}}, {"reaction": "As_Te(-1) + v_Cd(0) → As_Te–v_Cd(-1)", "binding_eV": {"HSE06": 0.42, "r2SCAN": 0.37, "r2SCAN_in_the_large_cell": 0.37}}, {"reaction": "As_Te(-1) + v_Cd(-1) → As_Te–v_Cd(-2)", "binding_eV": {"HSE06": 0.15, "r2SCAN": -0.02, "r2SCAN_in_the_large_cell": -0.03}}], "by_fermi_level_in_HSE06": [{"fermi_level": "the valence band's top", "reaction": "As_Te(+1) + v_Cd(0) → As_Te–v_Cd(+3) + 2 e⁻", "doubt": "Undecided, since in HSE06 it would move by -0.5 eV with the rearranged states that aren't counted.", "binding_eV": {"HSE06": 2.39}}, {"fermi_level": "mid-gap", "reaction": "As_Te(-1) + v_Cd(-2) → As_Te–v_Cd(-1) + 2 e⁻", "binding_eV": {"HSE06": -0.01}}, {"fermi_level": "the conduction band's bottom", "reaction": "As_Te(-1) + v_Cd(-2) → As_Te–v_Cd(-2) + e⁻", "binding_eV": {"HSE06": -0.92}}], "between_neutral_defects_in_HSE06": {"binding_eV": {"HSE06": 0.83}, "with_their_carriers_in_the_crystal": []}}, "stable_charges_in_HSE06": [3, 2, -1, -2], "charge_transition_levels": [{"transition": "(+3/+2)", "above_valence_band_eV": {"HSE06": 0.47, "r2SCAN": 0.21, "r2SCAN_in_the_large_cell": 0.23}, "below_conduction_band_in_HSE06_eV": 1.05}, {"transition": "(+2/-1)", "above_valence_band_eV": {"HSE06": 0.63, "r2SCAN": 0.34, "r2SCAN_in_the_large_cell": 0.34}, "below_conduction_band_in_HSE06_eV": 0.88}, {"transition": "(-1/-2)", "above_valence_band_eV": {"HSE06": 0.91, "r2SCAN": 0.53, "r2SCAN_in_the_large_cell": 0.52}, "below_conduction_band_in_HSE06_eV": 0.6}], "levels_of_metastable_charges_between": [{"transition": "(+2/+1)", "above_valence_band_eV": {"HSE06": 0.63, "r2SCAN": 0.37, "r2SCAN_in_the_large_cell": 0.36}, "below_conduction_band_in_HSE06_eV": 0.88}, {"transition": "(+1/0)", "above_valence_band_eV": {"HSE06": 0.7, "r2SCAN": 0.35}, "below_conduction_band_in_HSE06_eV": 0.82}, {"transition": "(0/-1)", "above_valence_band_eV": {"HSE06": 0.56, "r2SCAN": 0.29}, "below_conduction_band_in_HSE06_eV": 0.95}], "parts_alone": {"As_Te": {"stable_charges_in_HSE06": [1, -1], "charge_transition_levels": [{"transition": "(+1/-1)", "above_valence_band_eV": {"HSE06": 0.19}, "below_conduction_band_in_HSE06_eV": 1.32}], "levels_of_metastable_charges_between": [{"transition": "(+1/0)", "above_valence_band_eV": {"HSE06": 0.23}, "below_conduction_band_in_HSE06_eV": 1.28}, {"transition": "(0/-1)", "above_valence_band_eV": {"HSE06": 0.15}, "below_conduction_band_in_HSE06_eV": 1.36}]}, "v_Cd": {"stable_charges_in_HSE06": [0, -2], "charge_transition_levels": [{"transition": "(0/-2)", "above_valence_band_eV": {"HSE06": 0.54, "r2SCAN": 0.23, "r2SCAN_in_the_large_cell": 0.22}, "below_conduction_band_in_HSE06_eV": 0.97}], "levels_of_metastable_charges_between": [{"transition": "(0/-1)", "above_valence_band_eV": {"HSE06": 0.65, "r2SCAN": 0.14, "r2SCAN_in_the_large_cell": 0.12}, "below_conduction_band_in_HSE06_eV": 0.87}, {"transition": "(-1/-2)", "above_valence_band_eV": {"HSE06": 0.44, "r2SCAN": 0.32, "r2SCAN_in_the_large_cell": 0.32}, "below_conduction_band_in_HSE06_eV": 1.07}]}}, "states": [{"method": "HSE06", "charge": 3, "stable_for_fermi_levels_eV": [0.0, 0.47], "net_spin_μB": 0, "structure": "One As lies between the sites, with 3 Te at 2.66 Å. A 4-fold site of Te is empty, 4.62 Å from the As. A 4-fold site of Cd is empty, 1.78 Å from the As. The two empty sites are 2.84 Å apart.", "energy_eV": {"HSE06": 10387.645}, "of_which_Kumagai_Oba_correction_eV": 0.616, "nearest_atoms": ["As 1.23 -1.23 1.23", "Te -1.32 -1.77 1.77", "Te 1.77 -1.77 -1.32", "Te 1.77 1.32 1.77", "Cd 3.57 -3.57 0.18", "Cd 3.57 -0.18 3.57", "Cd 0.18 -3.57 3.57", "Cd -3.49 -0.58 -3.49", "Cd 0.58 3.49 -3.49", "Cd -3.49 3.49 0.58", "Te 5.10 -1.84 1.84", "Te 1.84 -5.10 1.84", "Te 1.84 -1.84 5.10"]}, {"method": "HSE06", "charge": 2, "stable_for_fermi_levels_eV": [0.47, 0.63], "net_spin_μB": 1, "structure": "One As lies between the sites, with 3 Te at 2.76 to 2.77 Å. A 4-fold site of Te is empty, 4.10 Å from the As. A 4-fold site of Cd is empty, 1.26 Å from the As. The two empty sites are 2.84 Å apart. Its largest moments, in μB, are 0.61 on As.", "energy_eV": {"HSE06": 10388.11}, "of_which_Kumagai_Oba_correction_eV": 0.225, "nearest_atoms": ["As 1.03 -1.03 1.03", "Te 1.98 -1.98 -1.38", "Te 1.98 1.39 1.98", "Te -1.39 -1.98 1.98", "Cd -3.38 3.38 0.71", "Cd 0.71 3.38 -3.38", "Cd -3.38 -0.71 -3.38", "Cd 0.30 -3.63 3.63", "Cd 3.63 -0.30 3.63", "Cd 3.63 -3.63 0.30"]}, {"method": "HSE06", "charge": 1, "stable_for_fermi_levels_eV": null, "net_spin_μB": 0, "structure": "One Te lies between the sites, with 1 As at 2.60 Å and 1 Te at 2.79 Å. One As lies on a 4-fold site of Te, with 1 Te at 2.60 Å and 3 Cd at 2.62 to 2.68 Å. A 4-fold site of Te is empty, 2.53 Å from the Te and 4.67 Å from the As. A 4-fold site of Cd is empty, 1.14 Å from the Te and 2.90 Å from the As. The two empty sites are 2.84 Å apart. Those two atoms are 2.60 Å apart.", "energy_eV": {"HSE06": 10388.742}, "of_which_Kumagai_Oba_correction_eV": 0.018}, {"method": "HSE06", "charge": 0, "stable_for_fermi_levels_eV": null, "net_spin_μB": 1, "structure": "One Te lies between the sites, with 1 As at 2.58 Å and 2 Cd at 2.88 Å. One As lies between the sites, with 1 Te at 2.58 Å and 2 Cd at 2.70 to 2.71 Å. A 4-fold site of Te is empty, 1.03 Å from the Te and 3.60 Å from the As. A 4-fold site of Cd is empty, 2.23 Å from the Te and 2.46 Å from the As. A 4-fold site of Te is empty, 3.63 Å from the Te and 1.17 Å from the As. Those two atoms are 2.58 Å apart. Its largest moments, in μB, are 0.75 on As.", "energy_eV": {"HSE06": 10389.437}, "of_which_Kumagai_Oba_correction_eV": 0}, {"method": "HSE06", "charge": -1, "stable_for_fermi_levels_eV": [0.63, 0.91], "net_spin_μB": 0, "structure": "One As lies between the sites, with 3 Cd at 2.60 to 2.68 Å and 1 Te at 2.68 Å. One Te lies between the sites, with 1 As at 2.68 Å and 3 Cd at 2.87 to 3.15 Å. A 4-fold site of Te is empty, 3.66 Å from the As and 1.02 Å from the Te. A 4-fold site of Te is empty, 1.04 Å from the As and 3.68 Å from the Te. A 4-fold site of Cd is empty, 3.85 Å from the As and 6.29 Å from the Te. Those two atoms are 2.68 Å apart.", "energy_eV": {"HSE06": 10390.001}, "of_which_Kumagai_Oba_correction_eV": 0.161, "nearest_atoms": ["As 0.29 -0.53 -0.29", "Te -1.61 -0.50 1.61", "Te 4.08 -0.03 -4.08", "Te 1.12 2.93 -4.07", "Te 4.08 2.93 -1.12", "Cd -0.23 1.96 0.23", "Cd 2.41 -1.81 0.73", "Cd -0.73 -1.80 -2.41", "Cd -0.52 -1.98 3.81", "Cd -3.81 -1.98 0.52", "Cd -4.26 1.82 4.26"], "next_state_found": {"method": "HSE06", "higher_by_eV": {"HSE06": 0.14}, "net_spin_μB": 0, "structure": "One Te lies between the sites, with 1 As at 2.68 Å and 2 Cd at 2.91 Å. One As lies 0.60 Å from a 4-fold site of Te, with 3 Cd at 2.64 to 2.72 Å and 1 Te at 2.68 Å. A 4-fold site of Cd is empty, 1.76 Å from the Te and 2.71 Å from the As. A 4-fold site of Te is empty, 1.51 Å from the Te and 4.17 Å from the As. The two empty sites are 2.84 Å apart. Those two atoms are 2.68 Å apart."}}, {"method": "HSE06", "charge": -2, "stable_for_fermi_levels_eV": [0.91, 1.51], "net_spin_μB": 1, "structure": "One As lies 0.30 Å from a 4-fold site of Te, with 3 Cd at 2.60 Å. A 4-fold site of Cd is empty, 3.14 Å from the As. Its largest moments, in μB, are 0.84 on As.", "energy_eV": {"HSE06": 10390.914}, "of_which_Kumagai_Oba_correction_eV": 0.515, "nearest_atoms": ["As -0.91 -0.91 0.91", "Te -0.59 2.36 -2.36", "Te 2.37 2.37 0.59", "Te 2.37 -0.59 -2.37", "Cd 0.86 -2.25 2.25", "Cd -2.25 0.87 2.25", "Cd -2.25 -2.25 -0.87"]}, {"method": "HSE06", "charge": -3, "stable_for_fermi_levels_eV": null, "net_spin_μB": 0, "structure": "One As lies 0.48 Å from a 4-fold site of Te, with 3 Cd at 2.56 to 2.57 Å. A 4-fold site of Cd is empty, 2.36 Å from the As.", "energy_eV": {"HSE06": 10392.566}, "of_which_Kumagai_Oba_correction_eV": 1.054}], "search": {"charges_tried": [-5, -4, -3, -2, -1, 0, 1, 2, 3, 4, 5], "r2SCAN_relaxations_in_the_small_cell": 550, "r2SCAN_relaxations_in_the_main_cell": 69, "HSE06_relaxations": 40}, "host_crystal": {"lattice": "relaxed in r²SCAN", "primitive_cell_Å": ["3.2787 -3.2787 0.0000", "-3.2787 0.0000 -3.2787", "3.2787 3.2787 0.0000"], "atoms_Å": ["Cd 0.0000 0.0000 0.0000", "Te 1.6394 -1.6394 -1.6393"], "static_permittivity_in_r2SCAN_xx_yy_zz": [10.7, 10.7, 10.7], "supercells": {"small": {"atoms": 64, "nearest_image_Å": 13.1}, "main": {"atoms": 216, "nearest_image_Å": 19.7, "matrix": [[-3, -6, -3], [-3, 0, 3], [-3, 0, -3]], "k_point": [0.23, -0.23, -0.25]}, "large": {"atoms": 304, "nearest_image_Å": 24.1}}}, "notes_on_the_results": {"notes_with_values_in_HSE06_unless_they_name_another_method": ["As_Te–v_Cd(+3) is metastable: in r²SCAN the same atoms are 0.34 eV lower as another defect, which isn't counted and wasn't itself searched. There: One As lies on a 4-fold site of Cd, with 3 Te at 2.67 Å. A 4-fold site of Te is empty, 2.78 Å from the As.", "As_Te–v_Cd(+2) is metastable: in r²SCAN the same atoms are 0.26 eV lower as another defect, which isn't counted and wasn't itself searched. There: One As lies on a 4-fold site of Cd, with 3 Te at 2.76 to 2.77 Å. A 4-fold site of Te is empty, 2.98 Å from the As. Its largest moments, in μB, are 0.52 on As, 0.10 on Te, 0.10 on Te and 0.10 on Te.", "As_Te–v_Cd(0) has more of the host's atoms off their sites than at -3, so its further carriers may be held by the rearranged host as much as by the defect.", "As_Te–v_Cd(-1) has more of the host's atoms off their sites than at -3, so its further carriers may be held by the rearranged host as much as by the defect.", "In r²SCAN, at some Fermi levels, the atoms of As_Te–v_Cd are lower as another defect of charge +3, which isn't counted. There: One As lies on a 4-fold site of Cd, with 3 Te at 2.67 Å. A 4-fold site of Te is empty, 2.78 Å from the As.", "As_Te(+1) has more of the host's atoms off their sites than at -1, so its further carriers may be held by the rearranged host as much as by the defect.", "v_Cd(+2) has a state in which atoms of the host have joined or left their sites to take the further holes, which isn't counted. It would lie under the less positive charges for a Fermi level below 0.26 eV."]}, "run_times": ["search of many r²SCAN relaxations, four at a time, in the small cell, 16 runs (63 to 64 atoms): 1,685 to 6,174 s each on 16 vCPUs (AMD EPYC).", "r²SCAN relaxation, in the main cell, 71 runs: 7 to 49 s each on one H100.", "HSE06 band edges, in the primitive cell (2 atoms): 16 s on 32 vCPUs (AMD EPYC).", "r²SCAN band edges, in the primitive cell, 2 runs (2 atoms): 8 to 29 s each on 32 vCPUs (AMD EPYC).", "HSE06 relaxation, in the main cell, 41 runs: 29 to 233 s each on one H100.", "r²SCAN relaxation, in the large cell, 7 runs: 12 to 41 s each on one H100."]}